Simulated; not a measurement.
{"formula": "UTe2Cl", "space_group": "Cmcm", "property": "magnetic ground state among collinear orders", "method": {"name": "r²SCAN+rVV10", "program": "dft", "known_error": "On compounds of Ce, Yb and the actinides in our tests, it told rightly whether a magnet has a net moment or is an antiferromagnet in 29 of 41, and gave moments to 30 of 43 that have no magnetic order. Its competing phases and elements may have used any of our builds. Put on one zero, their energies agreed within 0.13 meV per atom in nine of ten, but about one magnetic run in fifty ended in another state."}, "notes": ["The moments are spins alone, and a site's is that within a sphere whose radius is about 0.4 of its atom's shortest bond.", "The values with spin–orbit coupling rest on a further run, with no atom moved and the spins started along c. All the others leave it out. A small change in an actinide's spin doesn't show that the coupling matters little.", "A partly filled 5f shell has several states in r²SCAN, and a calculation can end in one that is up to 0.1 eV per atom above the lowest, with another gap and another ranking of the magnetic orders. In our tests, r²SCAN's volumes for metals with moments on uranium ran from 4% too small to 7% too large.", "The moments on uranium are the spins alone, without the orbital moment, which opposes the spin and is usually as large or larger. The real moments on uranium, and their order, may be quite different, and in many such metals they vanish.", "DFT can miss strong correlation in the 5f bands of uranium, so the real states at the Fermi level may be quite different.", "r²SCAN+rVV10 can give a metal moments that are too large, or that the real one lacks, and can choose the wrong order."], "caution": "Some of these results are doubtful; see the notes after them.", "values": {"magnetic_order": "antiferromagnetic", "kind_of_order_is_decided_in_this_method": true, "net_moment_μB_per_formula_unit": 0.0, "site_moments_μB": {"U": [2.59, -2.59]}, "with_spin_orbit": {"sizes_of_spin_moments_μB": {"U": 2.44}}, "without_it_on_the_same_k_points": {"sizes_of_spin_moments_μB": {"U": 2.59}}, "list_of_orders": [{"order": "spins opposed in none of the U–U pairs at 4.29 Å, all at 5.51 Å and none at 5.81 Å", "energy_meV_per_magnetic_atom": -9.8}, {"order": "spins opposed in none of the U–U pairs at 4.29 Å, none at 5.51 Å and all at 5.81 Å", "energy_meV_per_magnetic_atom": -8.6}, {"order": "spins opposed in none of the U–U pairs at 4.29 Å, half at 5.51 Å and none at 5.81 Å", "energy_meV_per_magnetic_atom": -7.7}, {"order": "spins opposed in none of the U–U pairs at 4.29 Å, half at 5.51 Å and all at 5.81 Å", "energy_meV_per_magnetic_atom": -6.3}, {"order": "the ground state's order (spins opposed in all of the U–U pairs at 4.29 Å, half at 5.51 Å and half at 5.81 Å)", "energy_meV_per_magnetic_atom": -3.6}, {"order": "parallel spins", "energy_meV_per_magnetic_atom": 0}]}, "structure": {"cell": {"a": 4.38, "b": 10.76, "c": 9.981}, "sites": [["U", "4c", 0, 0.2245, 0.25], ["Te", "8f", 0, 0.3746, 0.5365], ["Cl", "4c", 0, 0.8995, 0.25]], "relaxed_in": "r²SCAN+rVV10", "starting_structure": "a calculated one from the Alexandria database"}, "ground_state": {"method": "r²SCAN+rVV10", "program": "dft", "energy_above_hull_meV_per_atom": 140}, "notes_on_the_results": {"notes": ["By their coarse meshes of k-points, the list's energies can be several meV off.", "The crystal's relaxation moved far from the starting structure.", "The crystal's relaxation began in space group P2_1/m with 8 atoms in the primitive cell, and ended within 0.03 Å of the higher symmetry of space group Cmcm.", "The crystal's strongest bonds, judged by their lengths, formed layers before its relaxation, and now form a three-dimensional network.", "Spins are opposed in all of the U–U pairs at 4.38 Å and in half at 5.48 Å. The spins form alternating (111) layers, 3.8 Å apart.", "This is the lowest state found from 15 collinear starts. The list's distances and energies, per U, are from rougher runs with fewer k-points, on the structure to which parallel spins first relaxed. With the two compared states relaxed and with the full k-points, this state lies 7.2 meV per U below parallel spins. The order that is lowest in the list ends 2.3 meV per U above this one. It seems to lack the change of structure that this one has. So that difference may be no coupling of the spins, and the pattern of the opposed spins is in doubt. The list leaves out further states, from +3.2 up.", "Parallel spins gain 6.1 meV per U by a distortion that changes the crystal's symmetry, to which an opposed order led, and the comparison allows for that. Much of that gain may come from another filling of the f orbitals, and not from the atoms' moves.", "Spin–orbit coupling takes the ground state's density of states at the Fermi level from 0.24 to 0.00 per eV per atom."]}}